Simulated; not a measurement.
{"title": "Br• breaking the Si–Si chain bond of (*Si)(*SiH)SiBr₂, on Si(110), with one H on each top Si atom (after 1 HBr)", "sort": "a radical's attack on a chain bond", "process": "chemical etching, by neutral molecules or atoms in a vacuum, with no ions, light or solvent", "equation": "(*Si)(*SiH)SiBr₂ + Br(g) → Si49–Br87–Si56, with the radical bridging the two atoms whose bond has parted, but nearer Si56 (2.30 Å) than Si49 (2.75 Å)", "notation": "A star marks an atom that is bound to the rest of the solid, a dot a dangling bond, and (g) one molecule or atom in the gas.", "surface": "Si(110), with one H on each top Si atom. On the reacting Si atom, Br took the place of H. The surface had already been through (*Si)(*SiH)₂SiBr + HBr(g) → (*Si)(*SiH)SiBr₂ + *SiH₂. Each earlier step gave the lowest such product that a search found, whatever its barrier.", "molecules": ["Br, bromine atom"], "series": [{"series": "A radical breaks one of a surface atom's bonds (the etchant: Br; the surface: Si(110), with one H on each top Si atom; the site: 1; the atom's end groups: Br₂; the atom's bonds to the solid: 2; the atom that the radical attacks: the reacting one; the earlier steps: 1 × HBr; the kind of bond: one to the solid)", "what_changes": "the bond", "here": "to *SiH (a chain bond)"}, {"series": "A radical breaks one of a surface atom's bonds (the etchant: Br; the atom's end groups: Br₂; the atom's bonds to the solid: 2; the atom that the radical attacks: the reacting one; the earlier steps: 1 × HBr; the kind of bond: one to the solid)", "what_changes": "the surface and its site, and where an atom has unlike bonds the one that breaks", "here": "Si(110), with one H on each top Si atom; site 1; (*Si)(*SiH)SiBr₂; bond to *SiH (a chain bond)"}, {"series": "A radical breaks one of a surface atom's bonds (the etchant: Br; the surface: Si(110), with one H on each top Si atom; the site: 1; the atom's end groups at first: Br; the atom that the radical attacks: the reacting one; the kind of bond: one to the solid; the earlier steps' gas: HBr)", "what_changes": "the number of earlier steps on that atom, and where an atom has unlike bonds the one that breaks", "here": "1, (*Si)(*SiH)SiBr₂, bond to *SiH (a chain bond)"}, {"series": "A radical breaks one of a surface atom's bonds (the etchant: X; the surface: Si(110), with one H on each top Si atom; the site: 1; the bond: to *SiH (a chain bond); the atom's end groups: X₂; the atom's bonds to the solid: 2; the atom that the radical attacks: the reacting one; the earlier steps: 1 × HX)", "what_changes": "the halogen X", "here": "Br"}], "method": {"slab": "The slab was cut from the bulk crystal, with 5 atomic layers and an H-capped back. The lowest layer and its H are held. For this record DFT relaxed all but the 24 held atoms of the slab's 86 (Si₆₀H₂₄Br₂), in a periodic cell of 11.53 by 10.87 Å at 90° (1.25 nm²) that is 27.5 Å high.", "dft": "Plane-wave PAW DFT, with a cutoff of 510 eV (around which the plane waves fade out), a 2×2 mesh of k-points shifted from Γ by 0.5 and 0.5 of a step, Gaussian smearing of 0.01 eV and a dipole correction. Each gas is one molecule in a box, at the same cutoff. Structures were converged on r²SCAN+rVV10's own forces, to 0.03 eV/Å unless a doubt says otherwise, by our optimiser, in which a learned potential only chooses the next point. Each energy is then a single point with a search for lower electronic states, magnetic ones included. The values in HSE06-D3(BJ), rev-vdW-DF2 and RPBE are such single points on r²SCAN+rVV10's structures, and not those methods' own minima or saddles. RPBE has no dispersion term, so can put a state that dispersion binds, as it does a large adsorbed molecule, far too high. The values on a finer k-mesh are single points on the same structures.", "search": "Paths were searched with the potential PET-MAD (PET-MAD-S 1.6, learned from r²SCAN without spin), with D3(BJ) added. From 1 choice of reacting atoms it relaxed 80 poses with the bonds half made, tried to climb from 2 of them to saddles, and drove the bonds from 26 other starts, and found 0 paths. A path, or another reaction altogether, may exist. Beside those counts, a second search from 21 new starts, with another learned potential, offered DFT no further path. Paths that begin after some other reaction were refused. That was so for 13 of the first search's tries, so another reaction may come first. Products with no other broken bond were also sought from every side of the bond. A further try sought open lines along which to lead the etchant to the bond, but none looked promising in PET-MAD, so DFT followed none.", "zero_point_terms": "They are harmonic, from the vibrations of 10 atoms at and around the reacting bonds, with all the others held.", "warnings": "The optimiser's points go through the program's interface for dynamics, which can warn of a trajectory's energy whenever the search jumps to an unrelated structure. A real change of electronic state at a given structure shows against its single point, and is then listed as a doubt."}, "known_errors": ["For five abstractions of H from silanes and germane by H or Br atoms in the gas, whose measured activation energies are 0.03 to 0.22 eV, r²SCAN+rVV10 and HSE06-D3(BJ) gave no barrier, and CCSD(T) on r²SCAN+rVV10's paths was 67% too low, so all missed our mark. The highest step of one atom's removal didn't predict the measured activation energies of eight whole etches of Si and SiO₂, and missed our mark. Three of those, all by halogens or their atoms, had a stage for which no path to a stable product was found, and the other five were off by 0.8 eV on average (about 80%).", "In a random 44 steps with a whole barrier, a harder search from another seed moved that by a mean 0.04 eV (3%), and lowered no highest saddle by over 0.05 eV, but in two it found only a barrier 0.3 or 0.5 eV (5 or 48%) higher. Of eight with a partial or stray path, it lowered one by 1.05 eV (75% of those barriers' mean). Of 11 with no barrier, it gave a saddle in one. ", "Energies are electronic ones, extrapolated to no smearing, with no zero-point, thermal or entropy terms and no spin–orbit coupling. They hold for this slab and coverage, and the slab's size wasn't varied for this case.", "A surface that earlier steps prepared may not be in its lowest form. ", "So the lack of a path doesn't show that this step is hard.", "An earlier step can leave the site far uphill, by up to 4 eV on diamond and SiC and about 1 eV on H-ended (110) faces of Si and Ge. The next step can relieve that strain, which may then be half or more of its reaction energy."], "doubts": ["Semilocal DFT spreads an unpaired electron too widely, which usually lowers a radical's barriers, and can remove them.", "Spin–orbit coupling is left out. It lowers a free halogen atom more than a bound one, so energies from the gas are too low, slightly for Cl and most for I.", "Some of these results are doubtful; see the notes after them."], "reacting_bonds": {"mechanism_searched": "The radical binds to the reacting Si atom, and the bond parts. An attack on the bond's other atom is another step.", "where_the_product's_search_began": "directly", "bonds_to_form": ["Si49–Br87"], "bonds_to_break": ["Si49–Si56"]}, "outcome": "No path for this step was found, so the barrier is unknown. The search ended thus: “The search with the potential found no path.” The product is the lowest that a separate search with the potential found, relaxed by DFT.", "values": [{"quantity": "barrier", "definition": "No path was found.", "eV": null}, {"quantity": "reaction energy, with further reactions", "definition": "The energy of the surface after the step less that of the reactants apart. It's negative where the step releases energy. It isn't that of the equation as written, since other bonds have changed too (in the surface after the step, Si46–Si49 parted).", "eV": {"r²SCAN+rVV10": -1.43, "HSE06-D3(BJ)": -1.35, "rev-vdW-DF2": -1.55, "RPBE": -1.4, "r²SCAN+rVV10 on a finer k-mesh": -1.43}, "agreement": "The slab's 3 methods with dispersion agree on the sign, and span 0.20 eV, or 14% of r²SCAN+rVV10's value. RPBE, without dispersion, has the same sign as r²SCAN+rVV10.", "zero_point_term_to_add_eV": {"r²SCAN+rVV10": 0.0}}], "states": {"about": "All of these are r²SCAN+rVV10's, unless a key names another method. An atom's number is its place in the cell, and a bonded neighbour is any atom within about 1.3 times the sum of the covalent radii, which at a saddle can be a mere contact. Energies count from the surface before the step, with any arriving gas far away. Stiff vibrations are the harmonic ones above 1300 cm⁻¹, of the atoms around the reacting bonds alone. Bader's charges are left out where their basins were doubtful, and on a slab with covalent bonds between like atoms, where their signs can mislead. Löwdin's are on another scale, and are too positive by the electrons that their orbitals miss, as their mean shows. Atoms' moments are Hirshfeld's. A slab's gap and edges are those of the whole thin slab at its k-points, surface states and underside included, so they aren't the material's own. Those points omit Γ, so they can overstate even the slab's gap, and serve only to compare states. The dipole is the whole cell's, and is positive where its positive end is on top.", "in_order": [{"state": "the surface before the step", "is": "a minimum", "lengths_Å": {"Si49–Si56": 2.36}, "stiff_vibrations_per_cm": [2164, 2210], "bonded_neighbours_Å": {"Si49": "Br85 2.29, Br84 2.30, Si56 2.36, Si46 2.48", "Si56": "H79 1.49, Si53 2.36, Si49 2.36, Si38 2.38"}, "loewdin_charges_e": {"Si49": 0.48, "Si56": 0.14, "mean of all atoms": 0.04}, "gap_eV": {"r²SCAN+rVV10": 1.98, "HSE06-D3(BJ)": 2.42}, "band_edges_from_the_vacuum_eV": {"r²SCAN+rVV10": {"highest_filled": -5.56, "lowest_empty": -3.58}, "HSE06-D3(BJ)": {"highest_filled": -5.82, "lowest_empty": -3.39}}, "dipole_e_Å": -0.21}, {"state": "the arriving gas", "is": "an atom of Br", "bonded_neighbours_Å": {"Br87": "none"}, "loewdin_charges_e": {"Br87": 0.01, "mean of all atoms": 0.01}, "moments_muB": {"molecule": 1.0, "Br87": 1.0}}, {"state": "the surface after the step", "is": "a minimum", "energy_eV": -1.43, "lengths_Å": {"Si49–Br87": 2.75, "Si49–Si56": 3.93}, "stiff_vibrations_per_cm": [2176, 2218], "bonded_neighbours_Å": {"Si49": "Br84 2.28, Br85 2.29, Br87 2.75", "Si56": "H79 1.48, Br87 2.30, Si53 2.33, Si38 2.36", "Br87": "Si56 2.30, Si49 2.75"}, "loewdin_charges_e": {"Si49": 0.35, "Si56": 0.36, "Br87": -0.03, "mean of all atoms": 0.04}, "moments_muB": {"cell": 1.0, "Si46": 0.52}, "gap_eV": {"r²SCAN+rVV10": 1.1, "HSE06-D3(BJ)": 1.43}, "band_edges_from_the_vacuum_eV": {"r²SCAN+rVV10": {"highest_filled": -5.52, "lowest_empty": -4.41}, "HSE06-D3(BJ)": {"highest_filled": -5.75, "lowest_empty": -4.32}}, "dipole_e_Å": -0.43, "other_bonds_since_the_reactants": "Si56–Br87 formed, and Si46–Si49 parted"}]}, "structures": {"about": "Positions in Å of the reacting groups and the atoms that hold them, with the vacuum along +z. The minima and saddles are r²SCAN+rVV10's. The slab is periodic in its plane, so two bonded atoms may be printed a cell apart.", "the surface before the step": "Si38 3.88 6.75 12.99; Si46 5.71 2.67 13.22; Si49 5.33 3.77 15.41; Si53 1.78 4.16 14.84; Si56 3.74 5.46 14.99; H79 3.67 6.38 16.16; Br84 3.96 2.68 16.91; Br85 6.97 3.79 17.00", "the surface after the step": "Si38 3.87 6.82 12.99; Si46 5.76 2.66 12.91; Si49 5.34 3.00 16.89; Si53 1.86 4.00 14.89; Si56 3.31 5.82 15.05; H79 2.45 6.86 15.67; Br84 3.90 2.49 18.58; Br85 7.25 3.41 18.08; Br87 4.73 5.68 16.85"}, "notes_on_the_results": {"doubts": ["By the surface after the step, Si46–Si49 parted too. The equation doesn't show that, and the energies include it."]}, "run_times": ["r²SCAN+rVV10 relaxation, with the learned potential PET-MAD choosing the steps, 8 runs (84 to 87 atoms): 37 to 1,972 s each on 16 vCPUs (AMD EPYC, Intel Xeon).", "r²SCAN+rVV10 single point, with a search for lower electronic states, 12 runs (84 to 87 atoms): 52 to 483 s each on 16 vCPUs (AMD EPYC, AMD EPYC 9755, Intel Xeon, Intel Xeon 6975P-C).", "search for the lowest product with the learned potential PET-MAD and D3(BJ), 3 runs (86 to 87 atoms): 134 to 316 s each on 16 vCPUs (AMD EPYC).", "r²SCAN+rVV10 relaxation of a molecule in the DFT code, with the learned potential PET-MAD choosing the steps, 2 runs (1 to 2 atoms): 11 to 67 s each on 8 vCPUs (AMD EPYC).", "r²SCAN+rVV10 single point of a molecule in the DFT code, with a search for lower electronic states, 3 runs (1 to 2 atoms): 13 to 131 s each on 8 vCPUs (AMD EPYC, AMD EPYC 9755).", "relaxations with the learned potential PET-MAD and D3(BJ) (86 atoms): 135 s on 8 vCPUs (Intel Xeon).", "search for the step's paths with the learned potential PET-MAD and D3(BJ), 2 runs (87 atoms): 1,064 to 4,508 s each on 16 vCPUs (AMD EPYC).", "starts for a second search with the learned potential PET-MAD and D3(BJ), 2 runs (87 atoms): 233 to 282 s each on 8 vCPUs (AMD EPYC, Intel Xeon).", "searches for saddles and their ends with a learned potential, and not DFT, 2 runs (87 atoms): 61 to 127 s each on one shared H100.", "rev-vdW-DF2 single point of a molecule in the DFT code, with a search for lower electronic states (1 atoms): 55 s on 8 vCPUs (AMD EPYC).", "RPBE single point of a molecule in the DFT code, with a search for lower electronic states (1 atoms): 26 s on 8 vCPUs (AMD EPYC).", "HSE06-D3(BJ) single point of a molecule in the DFT code, with a search for lower electronic states (1 atoms): 24 s on 8 vCPUs (AMD EPYC).", "rev-vdW-DF2 single point, with a search for lower electronic states, 4 runs (86 to 87 atoms): 65 to 99 s each on 16 vCPUs (AMD EPYC, AMD EPYC 9755, Intel Xeon 6975P-C).", "RPBE single point, with a search for lower electronic states, 4 runs (86 to 87 atoms): 45 to 109 s each on 16 vCPUs (Intel Xeon, Intel Xeon 6975P-C).", "HSE06-D3(BJ) single point, with a search for lower electronic states, 4 runs (86 to 87 atoms): 14 to 18 s each on one H100.", "r²SCAN+rVV10 force constants by finite differences in the DFT code, 4 runs (86 to 87 atoms): 496 to 1,225 s each on 16 vCPUs (Intel Xeon, Intel Xeon 6975P-C).", "r²SCAN+rVV10 force constants by finite differences in the DFT code (1 atoms): 67 s on 8 vCPUs (AMD EPYC).", "single points on a second search's paths with the learned potential PET-MAD and D3(BJ) (87 atoms): 43 s on 4 vCPUs (AMD EPYC).", "r²SCAN+rVV10 search for saddles and their ends in the DFT code, with the learned potential PET-MAD choosing the steps (87 atoms): 19,106 s on 16 vCPUs (Intel Xeon).", "search for open lines to the bond with the learned potential PET-MAD and D3(BJ) (87 atoms): 223 s on 16 vCPUs (Intel Xeon).", "search for an intact product with the learned potential PET-MAD and D3(BJ) (87 atoms): 305 s on 16 vCPUs (AMD EPYC)."]}